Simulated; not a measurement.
{"material": "amorphous Fe₇₃P₁₈Hf₉", "nominal_atomic_percent": {"Fe": 73.0, "Hf": 9.0, "P": 18.0}, "how_its_cells_were_made": "The learned potential PET-OMat-S 1.0 cooled 4 melts of about 100 atoms (starting temperature 1800 to 2200 K) at 20 to 24 K/ps, with its pressure corrected to DFT's, to 45% of their starting temperature, and then to 300 K in a few ps. VASP, in r²SCAN at one k-point, with collinear spin from a ferromagnetic start, then relaxed each glass's atoms and volume at 0 K. So fast a quench leaves more disorder than a real glass has, and the composition may really crystallise or unmix.", "cell": "Number 2 of 4. One cell's values scatter about the glass's.", "atoms_in_the_cell": {"Fe": 73, "Hf": 9, "P": 18}, "structure": {"method": "A learned potential's quench, relaxed in r²SCAN by VASP.", "cubic_cell_side_angstrom": 10.851, "positions_angstrom": {"Fe": [[6.54, 4.23, 2.53], [0.27, 10.24, 9.59], [5.24, 5.93, 4.22], [9.83, 9.68, 2.97], [3.3, 1.46, 2.17], [5.79, 6.8, 10.52], [6.7, 1.01, 5.17], [9.0, 5.26, 2.25], [8.36, 3.62, 9.25], [9.98, 2.79, 7.73], [8.47, 10.19, 9.28], [1.3, 7.08, 7.07], [4.18, 3.66, 3.22], [0.58, 1.62, 6.09], [10.07, 0.38, 7.72], [10.75, 7.15, 9.87], [4.97, 8.16, 1.81], [2.43, 10.81, 4.56], [9.59, 8.15, 5.26], [7.15, 5.76, 8.06], [1.03, 9.05, 0.68], [6.0, 1.78, 2.61], [3.25, 7.56, 10.66], [8.41, 6.93, 0.6], [10.25, 8.72, 7.58], [2.99, 10.03, 9.77], [9.98, 0.28, 0.92], [4.38, 6.4, 8.36], [1.81, 0.72, 0.26], [6.25, 8.22, 7.97], [7.5, 1.34, 7.74], [5.88, 0.27, 9.26], [3.99, 1.96, 10.09], [10.63, 2.14, 10.17], [5.32, 2.19, 7.03], [10.15, 1.47, 3.54], [4.64, 10.39, 3.57], [5.46, 4.97, 6.65], [2.87, 1.74, 6.45], [7.69, 3.5, 6.71], [2.13, 3.36, 10.76], [2.33, 7.14, 2.07], [3.35, 3.78, 8.19], [4.22, 4.87, 10.3], [10.05, 3.66, 5.47], [4.43, 5.71, 1.75], [1.0, 8.67, 3.22], [1.9, 5.79, 8.98], [2.96, 9.67, 1.96], [4.34, 1.6, 4.57], [0.62, 2.44, 1.61], [6.36, 2.46, 10.76], [0.0, 10.47, 5.11], [4.68, 10.74, 0.58], [8.43, 7.85, 9.05], [7.14, 4.86, 0.25], [1.07, 4.84, 2.04], [1.37, 3.98, 6.66], [6.03, 3.44, 4.84], [10.58, 4.71, 10.74], [10.71, 7.02, 1.55], [8.05, 8.91, 1.79], [5.86, 3.82, 8.79], [8.12, 2.9, 3.99], [3.01, 5.73, 6.13], [8.0, 0.45, 3.01], [1.05, 0.19, 2.58], [7.35, 0.38, 0.61], [6.77, 6.6, 2.36], [8.98, 1.44, 5.79], [1.6, 1.62, 8.63], [7.83, 9.83, 6.99], [6.79, 9.02, 10.7]], "Hf": [[3.38, 8.09, 4.38], [6.73, 8.58, 4.39], [4.91, 10.21, 6.41], [1.8, 10.14, 7.2], [7.89, 5.58, 4.92], [8.68, 2.74, 1.3], [10.0, 5.59, 7.45], [0.43, 6.04, 4.44], [1.8, 2.91, 4.08]], "P": [[8.09, 7.47, 6.78], [3.86, 3.61, 5.7], [8.96, 7.33, 3.23], [8.63, 10.28, 4.92], [10.29, 3.76, 3.24], [6.23, 10.07, 2.16], [4.86, 8.79, 9.6], [3.77, 0.72, 8.24], [1.69, 8.27, 8.98], [2.85, 5.51, 3.64], [9.55, 8.91, 0.08], [0.99, 8.47, 5.45], [4.9, 7.35, 6.23], [4.6, 3.28, 1.06], [8.81, 5.72, 9.72], [2.19, 5.64, 0.34], [8.43, 1.49, 9.83], [0.84, 3.78, 8.86]]}}, "density": {"method": "The volume that VASP's r²SCAN gave after the learned potential's quench.", "known_error": "Against 31 measured amorphous metals it was 3% high on average, and its root-mean-square error in a change was 9%.", "g_per_cm3": 8.11}}